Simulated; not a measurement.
{"fragment": "CH2CH(CH2)O", "formula": "C3H5O", "face": "Ir(100)", "about": "Part of a network of reactions for the thermal atomic layer deposition of Ir on itself. The slab was cut from the crystal at rev-vdW-DF2's lattice (a = 3.859 Å), and is 7.7 Å thick, with its lowest 60% of atoms held. In rev-vdW-DF2 its surface energy is 22% above that of the lowest face that was tried, (111). In rev-vdW-DF2's tests of this slab with Cl, CO and an adatom, a finer k-mesh than the energies' moved an energy of adsorption by up to 0.009 eV (0.5%), a wider cell (where the site was the same) by 0.02 eV (0.9%), and more held layers by 0.06 eV (3.3%), where the percentages are of those energies' mean size. This face is as it was cut. A real clean Ir(100) takes on a denser, nearly hexagonal top layer, which many adsorbates undo, and which wasn't calculated.", "method": "Plane-wave PAW DFT. rev-vdW-DF2 made the structures and vibrations, from starts that learned potentials proposed, and r²SCAN+rVV10, optB88-vdW and RPBE are single points on those structures. optB88-vdW is close kin to rev-vdW-DF2, so their agreement shows little, and RPBE has no dispersion, so it binds large fragments too weakly. A star marks what is adsorbed. Each fragment is alone in its cell on a clean face, where a film that grows is crowded and rough. Energies are electronic, with no zero-point energy unless they say so. The slab is Ir80, with its lowest 48 atoms held, in a cell of 1.19 nm² by 25 Å, with a dipole correction. Its k-mesh is 2×2 shifted for structures and 3×3 shifted for energies, which are extrapolated from a Gaussian smearing of 0.2 eV. Each energy had a search for lower electronic states. rev-vdW-DF2's also tested for a magnet, and the other methods have spin only where it found one. Free molecules and solids were relaxed in rev-vdW-DF2 too, in cells and meshes of their own, and each method has one cutoff for them and the slab. Atoms count as bonded within 1.22 times the sum of their covalent radii plus 0.1 Å, and hollows of different stacking aren't told apart. Wavenumbers are with the slab held still, so by the reduced mass the stretch of a bond to one of its atoms is too low, by up to about half where that atom is much the lighter.", "search": "The learned potential PET-MAD relaxed 112 starts, which were made by docking it at random sites. It then tried 64 changes to the lowest. Another learned potential relaxed 144 more starts. DFT relaxed 2 of the proposed structures.", "known_errors": ["Against 9 binding energies of H, O and small molecules on Ru, Rh and Ir, derived from measurements, the mean absolute error was 0.33 eV (29% of the mean size) in rev-vdW-DF2, 0.49 (43%) in r²SCAN+rVV10, 0.33 (29%) in optB88-vdW and 0.29 (25%) in RPBE. In rev-vdW-DF2, all of them were too strong. RPBE's error is mostly that of NH₃ and two alkanes, which it binds too weakly or not at all. In rev-vdW-DF2, 7 differences between them of over 0.2 eV (0.61 on average) were 25% off, and 100% had the right sign. So rev-vdW-DF2 missed our pass mark (0.2 eV and 25%, with differences under 50% off and 85% right in sign). Trends between faces are barely tested. No measured case had a halogen, a precursor or a large ligand, or was on Mo or a compound.", "A random 75 early fragments were searched again, about three times as hard and from another seed. In rev-vdW-DF2 that found a state over 0.1 eV lower (3% of a mean formation energy) in 6 of them, by at most 0.8 eV. The larger ones among them had had about 50 to 65 starts on PET-MAD, where later ones have 112."], "first_starts_that_became_something_else_on_PET-MAD": {"CH2C(CH2)O* + H*": 24, "cyclo[CH(CH2)CH2O]*": 6, "CH2CH2CHO*": 3, "cyclo[CH(O)CH2CH2]*": 2, "others": 4}, "formation_energy_eV": {"reaction": "3 CH4(g) + H2O(g) → CH2CH(CH2)O* + 4.5 H2(g)", "rev-vdW-DF2": 1.78, "r²SCAN+rVV10": 1.85, "optB88-vdW": 1.76, "RPBE": 3.46, "range": "1.70 eV, 77% of their mean size (0.09 eV without RPBE)", "signs": "agree"}, "in_rev-vdW-DF2": {"bonded": "C to 1 Ir (×2); O to 2 Ir", "bonds_to_the_slab_Å": {"C1–Ir(s)": [2.11], "C6–Ir(s)": [2.11], "O9–Ir(s)": [2.11, 2.11]}, "own_bonds_Å": {"C1–H2": 1.1, "C1–H3": 1.1, "C1–C4": 1.51, "C4–H5": 1.11, "C4–C6": 1.51, "C6–H7": 1.1, "C6–H8": 1.1, "C4–O9": 1.47}, "bader_charge_e": -0.6, "bader_charges_e": {"C1": -0.13, "H2": 0.03, "H3": 0.03, "C4": 0.42, "H5": 0.03, "C6": -0.13, "H7": 0.03, "H8": 0.03, "O9": -0.9}, "work_function_eV": {"clean": 5.81, "with_it": 5.25}, "d_band_centre_of_the_bonded_atoms_when_clean_eV": -2.02, "largest_move_of_a_slab_atom_Å": 0.09, "wavenumbers_cm-1": "150 170 226 359 392 450 464 527 668 693 728 769 890 950 1033 1061 1108 1145 1232 1254 1376 1398 2849 2943 2949 3002 3004", "poses_and_their_eV_above_it_on_the_structures_mesh": [["C to 1 Ir (×2); O to 2 Ir", 0.0], ["C to 2 Ir; H to 1 Ir; C to 1 Ir; O to 1 Ir", 0.46]], "structure_Å": "C1 0.00 0.00 2.11; H2 -0.06 -0.96 2.64; H3 0.91 0.53 2.43; C4 -1.25 0.81 2.38; H5 -1.25 1.17 3.43; C6 -2.50 0.00 2.11; H7 -2.45 -0.96 2.64; H8 -3.41 0.53 2.43; O9 -1.25 2.06 1.60; Ir(s) 0.14 -0.46 0.05; Ir(s) -2.64 -0.46 0.05; Ir(s) -2.67 2.29 0.06; Ir(s) 0.17 2.29 0.06"}, "run_times": ["a search for a fragment's poses with the learned potential PET-MAD (89 atoms): 1,125 s on 16 vCPUs (Intel Xeon).", "relaxations with a learned potential, and not DFT (89 atoms): 25 s on one shared H100.", "rev-vdW-DF2 relaxation of a slab, 3 runs (80 to 89 atoms): 58 to 205 s each on 16 vCPUs (AMD EPYC, Intel Xeon).", "rev-vdW-DF2 single point on a slab, with a search for lower electronic states, 3 runs (80 to 89 atoms): 29 to 641 s each on 16 vCPUs (AMD EPYC).", "r²SCAN+rVV10 single point on a slab, with a search for lower electronic states, 2 runs (80 to 89 atoms): 193 to 304 s each on 16 vCPUs (AMD EPYC, Intel Xeon).", "optB88-vdW single point on a slab, with a search for lower electronic states, 2 runs (80 to 89 atoms): 49 to 69 s each on 16 vCPUs (AMD EPYC).", "RPBE single point on a slab, with a search for lower electronic states, 2 runs (80 to 89 atoms): 53 to 56 s each on 16 vCPUs (AMD EPYC).", "rev-vdW-DF2 force constants of an adsorbate by finite differences in the DFT code, 2 runs (89 atoms): 597 to 1,063 s each on 16 vCPUs (AMD EPYC)."]}